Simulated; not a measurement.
{"formula": "BaCu2GeS4", "space_group": "P3_121", "property": "relaxed structure and ground state", "method": {"name": "optB86b-vdW", "program": "VASP 6.6.1", "in_general": "The crystal is relaxed with density functional theory in VASP, a plane-wave PAW code, using optB86b-vdW, a nonlocal van der Waals functional, with spin. DFT starts from a learned potential's guess (PET-MAD or PET-OMat) where that lies near the starting structure, and from the starting structure too where the guess goes far. A few collinear magnetic orders are tried wherever a moment survives, and the relaxation keeps the starting symmetry unless such an order lowers it. All this is at 0 K, for perfectly ordered crystals, without zero-point energy, spin–orbit coupling or a Hubbard U. VASP gives the energies, forces and stresses, and our own optimiser moves the atoms and the cell, with the stress corrected for the finite cutoff."}, "values": {"volume_Å3_per_atom": 21.55, "density_g_per_cm3": 4.48, "formation_energy_eV_per_atom": -0.884, "band_gap_eV": 1.03, "least_direct_gap_eV": 1.03, "magnetic_order": "none"}, "structure": {"cell": {"a": 6.219, "c": 15.439}, "sites": [["Ba", "3a", 0.4359, 0, "1/3"], ["Cu", "6c", 0.0694, 0.4178, 0.4223], ["Ge", "3b", 0.2892, 0, "5/6"], ["S", "6c", 0.0429, 0.5318, 0.0518], ["S", "6c", 0.0972, 0.7632, 0.4975]], "relaxed_in": "optB86b-vdW", "starting_structure": "a measured one from the Crystallography Open Database", "before_relaxation": {"space_group": "P3_1", "cell": {"a": 6.215, "c": 15.534}, "sites": [["Ba", "3a", 0, 0.4363, 0], ["Cu", "3a", 0.0746, 0.4109, 0.7561], ["Cu", "3a", 0.4083, 0.075, 0.9097], ["Ge", "3a", 0, 0.286, 0.4991], ["S", "3a", 0.0379, 0.5199, 0.3892], ["S", "3a", 0.0931, 0.7626, 0.8316], ["S", "3a", 0.3298, 0.2375, 0.5051], ["S", "3a", 0.5166, 0.037, 0.2816]]}}, "measured": ["Measured at an unlisted temperature, in space group P3_1: a = 6.215 Å and c = 15.534 Å (Zeitschrift für Naturforschung B 34, 386, 1979; COD 7221250). The relaxed volume is 0.5% smaller. The relaxed crystal is more symmetric than the measured one: its cell's shape differs by strains of up to 0.5%, and its atoms are displaced by up to 0.09 Å."], "notes_on_the_results": {"notes": ["Relaxed BaCu₂GeS₄: space group P3_121, 24 atoms in the primitive cell, 21.55 Å³ per atom, 4.48 g/cm³", "The crystal began in space group P3_1 with 24 atoms in the primitive cell, and ended within 0.03 Å of this higher symmetry.", "Neighbours: Ba has 8 S at 3.15 to 3.25 Å. Cu has 4 S at 2.31 to 2.39 Å [CuS₄, with angles of 96 to 132°]. Ge has 4 S at 2.26 Å [GeS₄ tetrahedron, angles 105 to 116°]. S1 has 1 Ge at 2.26 Å, 2 Cu at 2.32 and 2.39 Å and 2 Ba at 3.19 and 3.25 Å. S2 has 1 Ge at 2.26 Å, 2 Cu at 2.31 and 2.37 Å and 2 Ba at 3.15 and 3.18 Å. The shortest Ba–Cu distance is 3.46 Å, Cu–Ge 3.66 Å and Ba–Ge 3.98 Å.", "DFT ends in this structure both from the starting structure and from a learned potential's guess.", "Formation energy: −0.884 eV per atom, from bcc Ba (space group Im-3m), fcc Cu (space group Fm-3m), Ge (space group Fd-3m) and orthorhombic S₈ (space group Fddd).", "Magnetism: no moments survive from a start with parallel spins.", "Band gap (optB86b-vdW): 1.03 eV, direct, at Γ."], "on_the_method": {"caveats": ["It was published in P3₁, but has P3₁21 within 0.1 Å."]}}, "run_times": {"this_calculation": ["The learned potential PET-MAD, first guess at the structure, which DFT may not use (24 atoms): 11 s on 4 vCPUs (Intel Xeon).", "VASP, optB86b-vdW single point, 2 runs (24 atoms, 9 k-points, spin-polarised, light settings): 72 s to 1.7 min each on 32 vCPUs (AMD EPYC).", "The learned potential PET-OMat, finite-difference Hessian to precondition DFT's relaxation, 3 runs (24 atoms): 9 to 15 s each on 4 vCPUs (AMD EPYC), summing to 36 s.", "VASP, optB86b-vdW relaxation, 3 runs (24 atoms): from 4.7 min (9 k-points, 4 steps) to 6.5 min (9 k-points, 6 steps) on 32 vCPUs (AMD EPYC), summing to 17 min.", "VASP, optB86b-vdW single point with band energies (24 atoms, 32 k-points, bands at 57 k-points): 5.8 min on 32 vCPUs (AMD EPYC).", "Together these used 14 vCPU-hours."]}}